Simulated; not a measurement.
{"material": "TaNi₃ on O-terminated diamond(001)", "family": "contacts to diamond", "design": {"semiconductor": "diamond", "face": "(001)", "contact": "TaNi3", "termination": "O"}, "name": "TaNi₃ on O-terminated diamond(001)", "semiconductor": "diamond", "semiconductor_face": "(001)", "contact": "TaNi3", "contact_structure": "relaxed from COD 1522612", "contact_space_group": "I4/mmm", "spin": "none, so any magnetic order is left out", "terminating_element": "O", "segregated_element": null, "method": "Periodic cells of alternating semiconductor and contact, each with two interfaces and its own orientation of the contact, which takes the strain. The learned potential PET-MAD chose each cell's endings and arrangement. Our DFT code then relaxed all but the semiconductor's middle in r²SCAN (PAW, 480 eV). A barrier joins r²SCAN's Fermi level to the bulk's HSE06 band edges through the electrostatic potential in that middle, with spin–orbit coupling in the valence edge. It and the interface energy are means of the cell's two interfaces. The interface energy is against the bulk semiconductor and the strained contact, whose strain energy is the learned potential's, at the chemical potentials given, which are in the middle of any range that is left free, and against the pure element for any added atoms. That with no reservoir has each cell at the potentials that favour it least, of those that the two crystals allow. A relaxation has settled once its forces are under 0.12 eV/Å and the next step promises under 0.03 eV, or once they are under 0.35 eV/Å and two steps have gained under 0.03 eV.", "check_against_measurements": {"summary": "This method failed its comparison with measurements on such contacts. Against published hole barriers of 38 contacts on bare or terminated diamond, it was 0.62 eV off (root mean square), and 0.31 eV too high on average. The difference between two contacts or terminations was 0.66 eV off, which ties with the 0.67 eV of predicting none. Compounds and interface energies are unchecked. That comparison came before terminated faces were made to keep their order, and a rerun of most of those cases was no better. The calculated gap is 5.30 eV, against a measured 5.47 (as quoted by Baumann and Nemanich, Journal of Applied Physics 83, 2072, 1998). So these values are this method's, and aren't known to be a real contact's.", "properties": {}}, "notes": ["with one cell, the barrier is that of the arrangement found, and another search could give a different one", "the interface energy includes the added atoms' binding, against their own gas or crystal, so it can be negative", "every interface is clean and at 0 K; the search lets the outer 3 to 4 Å of each crystal mix, which for a reactive metal can take up most or all of the contact, as that may be only 11 Å thick", "the search is short and can miss the lowest arrangement, and the barriers have no image lowering or band bending", "the k-mesh is shifted to leave out the zone's centre, so states at a band's very edge aren't sampled; a negative barrier means that the Fermi level lies in the band, and its size is rough", "VASP supplied the band edges' small steps from the k-mesh to the true extrema, and the spin–orbit shift", "each face has one terminating atom for each of its outer atoms, and the search favoured arrangements that keep that layer on it under the contact"], "electron_barrier_eV": 3.19, "hole_barrier_eV": 2.1, "hse06_band_gap_eV": 5.3, "interface_energy_J_per_m2": -2.38, "interface_energy_with_no_reservoir_J_per_m2": -2.18, "values_are": "means over the cells", "cells_without_a_result": 0, "barrier_standard_error_eV": 0.52, "barrier_standard_error_is": "from the 0.52 eV by which such a contact's cells usually scatter", "chemical_potentials_against_the_elements_eV": {"C": 0.0, "Ta": -0.68, "Ni": -0.23}, "cells": [{"contact_face": "(110)", "contact_strains_percent": [1.9, -1.1], "area_angstrom2": 38.0, "formula": "C132Ni32O12Ta12", "electron_barrier_eV": 3.19, "hole_barrier_eV": 2.1, "interface_energy_J_per_m2": -2.38, "rough_electron_barriers_at_the_semiconductors_upper_and_lower_faces_from_the_field_in_its_middle_eV": [3.1, 3.29], "k_mesh": [6, 4, 1], "largest_force_eV_per_angstrom": 0.312, "relaxation_settled": true, "thickest_mixed_layer_angstrom": 0.0, "contact_atoms": 44, "contact_atoms_over_3.6_angstrom_from_the_semiconductors": 36, "structure_from_the_learned_potential": {"lattice_angstrom": [[5.035, 0.0, 0.0], [0.0, 7.553, 0.0], [-2.506, -3.547, 36.797]], "species": ["Ta", "Ta", "Ni", "Ni", "Ni", "Ni", "Ni", "Ni", "Ni", "Ni", "Ta", "Ta", "O", "O", "O", "O", "O", "O", "C", "C", "C", "C", "C", "C", "C", "C", "C", "C", "C", "C", "C", "C", "C", "C", "C", "C", "C", "C", "C", "C", "C", "C", "C", "C", "C", "C", "C", "C", "C", "C", "C", "C", "C", "C", "C", "C", "C", "C", "C", "C", "C", "C", "C", "C", "C", "C", "C", "C", "C", "C", "C", "C", "C", "C", "C", "C", "C", "C", "C", "C", "C", "C", "C", "C", "C", "C", "C", "C", "C", "C", "C", "C", "C", "C", "C", "C", "C", "C", "C", "C", "C", "C", "C", "C", "C", "C", "C", "C", "C", "C", "C", "C", "C", "C", "C", "C", "C", "C", "C", "C", "C", "C", "C", "C", "C", "C", "C", "C", "C", "C", "C", "C", "C", "C", "C", "C", "C", "C", "C", "C", "C", "C", "C", "C", "C", "C", "C", "C", "C", "C", "O", "O", "O", "O", "O", "O", "Ni", "Ni", "Ta", "Ta", "Ni", "Ni", "Ni", "Ni", "Ta", "Ta", "Ni", "Ni", "Ni", "Ni", "Ni", "Ni", "Ta", "Ta", "Ni", "Ni", "Ni", "Ni", "Ni", "Ni", "Ta", "Ta", "Ni", "Ni", "Ni", "Ni", "Ni", "Ni"], "cartesian_positions_angstrom": [[2.516, 1.672, -14.142], [-0.004, 5.51, -14.106], [2.515, 5.5, -14.034], [-0.002, 1.648, -13.925], [3.78, 3.583, -12.999], [1.254, 3.584, -13.0], [3.758, 7.326, -12.903], [1.274, 7.328, -12.903], [2.518, 1.805, -11.707], [0.003, 5.534, -11.638], [2.522, 5.18, -11.391], [0.004, 2.537, -11.053], [3.721, 6.27, -10.184], [1.273, 1.277, -10.184], [1.322, 6.272, -10.186], [3.769, 1.278, -10.185], [3.74, 3.808, -10.121], [1.302, 3.807, -10.118], [3.335, 1.265, -8.858], [1.7, 1.264, -8.854], [3.357, 6.295, -8.851], [1.684, 6.293, -8.85], [3.336, 3.781, -8.789], [1.707, 3.781, -8.786], [3.695, 7.556, -8.041], [1.335, 7.554, -8.041], [1.346, 2.517, -8.011], [3.694, 2.515, -8.013], [1.341, 5.048, -8.007], [3.692, 5.046, -8.007], [5.033, -0.0, -7.212], [5.038, 2.526, -7.202], [-0.0, 5.028, -7.2], [2.515, 0.006, -7.052], [2.519, 2.522, -7.03], [2.519, 5.049, -7.03], [5.031, 6.29, -6.282], [5.038, 1.265, -6.288], [5.034, 3.779, -6.264], [2.515, 1.263, -6.184], [2.517, 6.302, -6.183], [2.518, 3.786, -6.174], [1.244, 6.305, -5.344], [1.242, 1.257, -5.343], [3.788, 6.305, -5.34], [1.246, 3.781, -5.333], [3.787, 3.779, -5.33], [3.792, 1.257, -5.346], [1.246, 5.044, -4.45], [1.245, 7.558, -4.449], [3.788, 5.044, -4.449], [3.789, 2.514, -4.45], [1.246, 2.519, -4.451], [3.79, 7.559, -4.449], [2.518, 0.0, -3.561], [2.518, 2.518, -3.561], [2.518, 5.036, -3.561], [0.0, 0.0, -3.561], [0.0, 2.518, -3.561], [0.0, 5.036, -3.561], [2.518, 1.259, -2.67], [2.518, 3.777, -2.67], [2.518, 6.294, -2.67], [0.0, 1.259, -2.67], [0.0, 3.777, -2.67], [5.036, 6.294, -2.67], [3.777, 6.294, -1.78], [3.777, 1.259, -1.78], [3.777, 3.777, -1.78], [1.259, 6.294, -1.78], [1.259, 1.259, -1.78], [1.259, 3.777, -1.78], [3.777, 7.553, -0.89], [3.777, 2.518, -0.89], [3.777, 5.036, -0.89], [1.259, 7.553, -0.89], [1.259, 2.518, -0.89], [1.259, 5.036, -0.89], [0.0, 5.036, 0.0], [0.0, 0.0, 0.0], [0.0, 2.518, 0.0], [2.518, 5.036, 0.0], [2.518, 0.0, 0.0], [2.518, 2.518, 0.0], [0.0, 6.294, 0.89], [0.0, 1.259, 0.89], [0.0, 3.777, 0.89], [2.518, 6.294, 0.89], [2.518, 1.259, 0.89], [2.518, 3.777, 0.89], [1.259, 3.777, 1.78], [1.259, 6.294, 1.78], [1.259, 1.259, 1.78], [3.777, 3.777, 1.78], [3.777, 6.294, 1.78], [3.777, 1.259, 1.78], [1.259, 5.036, 2.67], [1.259, 7.553, 2.67], [1.259, 2.518, 2.67], [3.777, 5.036, 2.67], [3.777, 7.553, 2.67], [3.777, 2.518, 2.67], [2.518, 2.518, 3.561], [2.518, 5.036, 3.561], [2.518, 0.0, 3.561], [5.036, 2.518, 3.561], [5.036, 5.036, 3.561], [5.036, 0.0, 3.561], [2.515, 6.292, 4.448], [2.517, 1.26, 4.445], [2.515, 3.777, 4.45], [5.036, 6.293, 4.455], [5.034, 3.776, 4.452], [5.032, 1.26, 4.453], [1.268, 6.295, 5.341], [1.267, 1.263, 5.337], [3.765, 1.262, 5.34], [1.262, 3.775, 5.343], [3.766, 6.289, 5.338], [3.77, 3.777, 5.338], [3.764, 7.553, 6.218], [1.268, 7.556, 6.223], [1.266, 2.519, 6.236], [3.762, 2.524, 6.233], [1.262, 5.033, 6.233], [3.767, 5.029, 6.232], [-0.003, 0.004, 7.073], [-0.004, 2.515, 7.089], [-0.004, 5.04, 7.094], [2.519, 7.551, 7.143], [2.515, 2.527, 7.159], [2.516, 5.021, 7.151], [-0.001, 1.233, 7.954], [5.034, 6.33, 7.952], [-0.006, 3.774, 7.954], [2.512, 6.264, 8.04], [2.512, 1.282, 8.048], [2.513, 3.774, 8.105], [1.21, 1.262, 8.894], [1.215, 6.288, 8.891], [3.814, 6.291, 8.887], [3.819, 1.26, 8.893], [1.178, 3.776, 8.938], [3.848, 3.778, 8.94], [1.235, 7.552, 9.725], [3.793, 7.55, 9.722], [0.828, 5.052, 9.74], [4.198, 5.056, 9.736], [4.2, 2.499, 9.749], [0.825, 2.499, 9.748], [2.522, 0.022, 10.553], [-0.001, 7.533, 10.578], [1.253, 2.44, 11.048], [3.775, 2.438, 11.052], [1.191, 5.108, 11.064], [3.832, 5.112, 11.06], [2.511, 5.686, 12.456], [-0.004, 2.07, 12.517], [2.511, 1.954, 12.521], [-0.009, 5.64, 12.582], [3.774, 0.057, 13.766], [1.257, 0.056, 13.767], [1.271, 3.813, 13.889], [3.764, 3.814, 13.89], [2.519, 5.74, 14.99], [0.001, 1.912, 15.025], [2.52, 1.918, 15.061], [0.003, 5.706, 15.082], [1.261, 0.04, 16.339], [3.776, 3.822, 16.373], [3.778, 0.04, 16.339], [1.264, 3.822, 16.373], [2.521, 1.929, 17.609], [0.004, 5.705, 17.612], [2.522, 5.708, 17.608], [0.004, 1.932, 17.605], [3.778, 0.038, 18.862], [1.267, 3.822, 18.887], [1.267, 0.038, 18.862], [3.779, 3.823, 18.888], [0.006, 1.926, 20.148], [2.524, 5.706, 20.199], [0.007, 5.708, 20.121], [2.524, 1.929, 20.128], [1.267, 0.049, 21.355], [3.785, 3.811, 21.389], [3.782, 0.049, 21.356], [1.265, 3.812, 21.39]]}, "structure_relaxed_in_r2scan": {"lattice_angstrom": [[5.035, 0.0, 0.0], [0.0, 7.553, 0.0], [-2.508, -3.48, 36.863]], "species": ["Ta", "Ta", "Ni", "Ni", "Ni", "Ni", "Ni", "Ni", "Ni", "Ni", "Ta", "Ta", "O", "O", "O", "O", "O", "O", "C", "C", "C", "C", "C", "C", "C", "C", "C", "C", "C", "C", "C", "C", "C", "C", "C", "C", "C", "C", "C", "C", "C", "C", "C", "C", "C", "C", "C", "C", "C", "C", "C", "C", "C", "C", "C", "C", "C", "C", "C", "C", "C", "C", "C", "C", "C", "C", "C", "C", "C", "C", "C", "C", "C", "C", "C", "C", "C", "C", "C", "C", "C", "C", "C", "C", "C", "C", "C", "C", "C", "C", "C", "C", "C", "C", "C", "C", "C", "C", "C", "C", "C", "C", "C", "C", "C", "C", "C", "C", "C", "C", "C", "C", "C", "C", "C", "C", "C", "C", "C", "C", "C", "C", "C", "C", "C", "C", "C", "C", "C", "C", "C", "C", "C", "C", "C", "C", "C", "C", "C", "C", "C", "C", "C", "C", "C", "C", "C", "C", "C", "C", "O", "O", "O", "O", "O", "O", "Ni", "Ni", "Ta", "Ta", "Ni", "Ni", "Ni", "Ni", "Ta", "Ta", "Ni", "Ni", "Ni", "Ni", "Ni", "Ni", "Ta", "Ta", "Ni", "Ni", "Ni", "Ni", "Ni", "Ni", "Ta", "Ta", "Ni", "Ni", "Ni", "Ni", "Ni", "Ni"], "cartesian_positions_angstrom": [[2.518, 1.606, -14.159], [0.0, 5.435, -14.116], [2.518, 5.438, -14.067], [0.0, 1.577, -13.906], [3.777, 3.523, -13.0], [1.26, 3.523, -13.0], [3.758, 7.24, -12.948], [1.278, 7.24, -12.948], [2.519, 1.701, -11.707], [0.001, 5.581, -11.48], [2.52, 5.191, -11.478], [0.001, 2.564, -11.055], [3.699, 6.266, -10.179], [1.26, 1.282, -10.178], [1.338, 6.265, -10.181], [3.777, 1.284, -10.177], [3.746, 3.815, -10.116], [1.294, 3.814, -10.115], [3.337, 1.268, -8.86], [1.699, 1.265, -8.862], [3.348, 6.29, -8.85], [1.689, 6.289, -8.851], [3.337, 3.782, -8.797], [1.702, 3.779, -8.796], [3.704, 7.557, -8.044], [1.336, 7.556, -8.041], [1.341, 2.514, -8.009], [3.697, 2.518, -8.009], [1.338, 5.039, -8.004], [3.7, 5.041, -8.004], [5.037, -0.0, -7.22], [5.037, 2.523, -7.197], [0.001, 5.039, -7.202], [2.521, -0.002, -7.054], [2.518, 2.513, -7.027], [2.519, 5.043, -7.025], [5.038, 6.296, -6.282], [5.039, 1.256, -6.288], [5.037, 3.786, -6.275], [2.518, 1.252, -6.187], [2.52, 6.3, -6.181], [2.519, 3.777, -6.172], [1.248, 6.299, -5.338], [1.249, 1.258, -5.343], [3.792, 6.298, -5.339], [1.246, 3.775, -5.336], [3.792, 3.776, -5.336], [3.791, 1.258, -5.345], [1.244, 5.035, -4.45], [1.246, 7.557, -4.45], [3.791, 5.036, -4.45], [3.787, 2.516, -4.45], [1.248, 2.517, -4.449], [3.79, 7.555, -4.451], [2.518, 0.0, -3.561], [2.518, 2.518, -3.561], [2.518, 5.036, -3.561], [0.0, 0.0, -3.561], [0.0, 2.518, -3.561], [0.0, 5.036, -3.561], [2.518, 1.259, -2.67], [2.518, 3.777, -2.67], [2.518, 6.294, -2.67], [0.0, 1.259, -2.67], [0.0, 3.777, -2.67], [5.036, 6.294, -2.67], [3.777, 6.294, -1.78], [3.777, 1.259, -1.78], [3.777, 3.777, -1.78], [1.259, 6.294, -1.78], [1.259, 1.259, -1.78], [1.259, 3.777, -1.78], [3.777, 7.553, -0.89], [3.777, 2.518, -0.89], [3.777, 5.036, -0.89], [1.259, 7.553, -0.89], [1.259, 2.518, -0.89], [1.259, 5.036, -0.89], [0.0, 5.036, 0.0], [0.0, 0.0, 0.0], [0.0, 2.518, 0.0], [2.518, 5.036, 0.0], [2.518, 0.0, 0.0], [2.518, 2.518, 0.0], [0.0, 6.294, 0.89], [0.0, 1.259, 0.89], [0.0, 3.777, 0.89], [2.518, 6.294, 0.89], [2.518, 1.259, 0.89], [2.518, 3.777, 0.89], [1.259, 3.777, 1.78], [1.259, 6.294, 1.78], [1.259, 1.259, 1.78], [3.777, 3.777, 1.78], [3.777, 6.294, 1.78], [3.777, 1.259, 1.78], [1.259, 5.036, 2.67], [1.259, 7.553, 2.67], [1.259, 2.518, 2.67], [3.777, 5.036, 2.67], [3.777, 7.553, 2.67], [3.777, 2.518, 2.67], [2.518, 2.518, 3.561], [2.518, 5.036, 3.561], [2.518, 0.0, 3.561], [5.036, 2.518, 3.561], [5.036, 5.036, 3.561], [5.036, 0.0, 3.561], [2.518, 6.292, 4.449], [2.52, 1.261, 4.447], [2.518, 3.777, 4.451], [5.037, 6.292, 4.456], [5.038, 3.778, 4.455], [5.037, 1.261, 4.456], [1.269, 6.293, 5.341], [1.272, 1.263, 5.341], [3.767, 1.262, 5.342], [1.266, 3.775, 5.344], [3.768, 6.292, 5.34], [3.772, 3.775, 5.341], [3.768, 7.554, 6.222], [1.272, 7.554, 6.222], [1.271, 2.521, 6.235], [3.77, 2.522, 6.236], [1.269, 5.032, 6.233], [3.772, 5.03, 6.233], [0.002, 0.002, 7.072], [0.003, 2.517, 7.091], [0.003, 5.036, 7.096], [2.52, 7.555, 7.141], [2.52, 2.53, 7.16], [2.52, 5.022, 7.157], [0.004, 1.233, 7.949], [5.04, 6.326, 7.949], [0.005, 3.774, 7.959], [2.523, 6.27, 8.038], [2.52, 1.284, 8.044], [2.523, 3.776, 8.11], [1.218, 1.262, 8.89], [1.226, 6.293, 8.884], [3.82, 6.294, 8.884], [3.824, 1.263, 8.889], [1.19, 3.776, 8.942], [3.855, 3.779, 8.942], [1.243, 7.552, 9.724], [3.8, 7.554, 9.721], [0.836, 5.06, 9.746], [4.21, 5.062, 9.745], [4.206, 2.498, 9.757], [0.838, 2.497, 9.76], [2.522, 0.019, 10.532], [0.002, 7.539, 10.57], [1.253, 2.441, 11.056], [3.792, 2.438, 11.054], [1.195, 5.12, 11.059], [3.85, 5.123, 11.058], [2.523, 5.604, 12.497], [0.006, 2.05, 12.562], [2.523, 2.01, 12.556], [0.006, 5.6, 12.621], [3.778, 0.049, 13.803], [1.27, 0.049, 13.803], [1.274, 3.81, 13.942], [3.774, 3.809, 13.942], [2.525, 5.743, 15.034], [0.007, 1.891, 15.057], [2.525, 1.907, 15.145], [0.007, 5.719, 15.17], [1.269, 0.037, 16.39], [3.782, 3.818, 16.42], [3.783, 0.037, 16.39], [1.27, 3.818, 16.42], [2.527, 1.932, 17.666], [0.009, 5.698, 17.667], [2.527, 5.702, 17.653], [0.009, 1.932, 17.642], [3.783, 0.035, 18.912], [1.272, 3.82, 18.934], [1.272, 0.035, 18.912], [3.782, 3.82, 18.934], [0.01, 1.924, 20.176], [2.528, 5.706, 20.241], [0.01, 5.711, 20.179], [2.528, 1.925, 20.191], [1.27, 0.053, 21.412], [3.785, 3.805, 21.422], [3.786, 0.053, 21.412], [1.271, 3.805, 21.422]]}}], "notes_on_the_results": {"notes": ["the search could add or remove atoms at the chemical potentials given, as if from a reservoir, and the interface energy includes what that gained; had the two crystals been their only source, with pure elements left over, the same cells would give −2.18 J/m², or less if those elements reacted in turn"]}, "run_times": ["structure search with the learned potential PET-MAD, 2 runs (131 to 188 atoms): 903 to 1,318 s each on 16 vCPUs (Intel Xeon).", "r²SCAN relaxation in our DFT code (188 atoms): 326 s on 16 vCPUs (AMD EPYC).", "r²SCAN single point in our DFT code (188 atoms): 1,308 s on 16 vCPUs (AMD EPYC)."]}